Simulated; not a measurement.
{"formula": "EuPdGe", "space_group": "P2_1/c", "property": "magnetic moments under pressure", "method": {"name": "r²SCAN, from cells of slightly less and more volume with the shape and atoms relaxed, at 0 K", "program": "dft", "known_error": "In our tests of r²SCAN on three strongly magnetic metals, the net moment's fall with pressure was within 12% of the measured one in two of them, but three times too small in YFe₂, and in 29 crystals whose d ln m/d ln V was 1 or more, another meta-GGA found no magnetic order in half, and typically differed by a factor of two in the rest."}, "notes": ["The remaining notes are on the crystal's structure and ground state.", "A real form can lie above another if it is made at high pressure or temperature. DFT can also misrank two forms, as r²SCAN puts rutile above anatase, and hcp Co above bcc.", "r²SCAN puts Eu's filled 4f levels too high, which narrows the gap of a compound of divalent Eu or closes it, and its volume can be 5% too small.", "r²SCAN can choose the wrong magnetic order in a metal."], "caution": "The crystal's structure or ground state is in some doubt; see the notes after the results.", "structure": {"cell": {"a": 6.149, "b": 6.016, "c": 7.985, "beta": 116.93}, "sites": [["Eu", "4e", 0.2021, 0.1373, 0.379], ["Pd", "4e", 0.393, 0.6014, 0.3137], ["Ge", "4e", 0.2315, 0.6393, 0.5491]], "relaxed_in": "r²SCAN", "starting_structure": "a measured one from the Crystallography Open Database"}, "values": {"log_moment_slope_with_log_volume": 0.05, "hydrostatic_bulk_modulus_GPa": 53.7}, "ground_state": {"method": "r²SCAN", "program": "dft", "energy_above_hull_meV_per_atom": 26, "magnetic_order": "antiferromagnetic", "kind_of_order_is_decided_in_this_method": false}, "notes_on_the_results": {"notes": ["With 2% less and more volume (steps of 0.02 in ln V), and the shape and atoms relaxed, in the same magnetic order, the pressure changes by +1.12 and −1.03 GPa, which is a bulk modulus of 53.7 GPa. Each 1% of volume changes a by 0.45%, b by 0.54% and c by 0.09%, and the angles too.", "The integral of the spin density's size, which is 2.36 μB per atom, changes by −0.11% when squeezed and by +0.10% when stretched, so d ln m/d ln V is 0.05.", "The remaining notes are on the crystal's structure and ground state.", "The crystal lies 26 meV per atom above another structure of this formula, one built by analogy with a form of EuAuGe, in space group Imm2.", "The magnetic order is undecided, since the lowest states are too close to rank with confidence."]}, "run_times": {"this_property": ["r²SCAN relaxation in a fixed cell, 7 runs (24 atoms, 196 k-points, spin-polarised): from 2.2 min (2 steps) to 4.0 min (4 steps) on 16 vCPUs (AMD EPYC), summing to 22 min."]}}